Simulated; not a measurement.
{"formula": "AgInTe2", "space_group": "P-4m2", "property": "second-order optical susceptibility", "method": {"name": "r²SCAN perturbation theory to third order, for the electrons at low frequency with the ions held, on the structure from r²SCAN+rVV10", "program": "The DFT code, with our own scripts for the figures over directions", "known_error": "The error of these figures isn't known, since our tests against measurement counted no such run."}, "notes": ["The response has local fields but no excitons, and keeps r²SCAN's own gap, which is about 0.3 eV on its k-mesh, though a mesh can miss the band edges.", "A direction in square brackets is a lattice vector's.", "If spin–orbit coupling, which this response leaves out, makes the real gap narrower than r²SCAN's is without it, the electrons' response is probably larger, and if it closes or inverts the gap these values don't hold.", "The remaining notes are on the crystal's structure and ground state.", "The ground state's two gaps alone don't show whether spin–orbit coupling has inverted the bands.", "r²SCAN+rVV10 puts Cu's and Ag's filled d levels too high, so such a compound's gap is typically 0.6 to 1.1 eV too narrow, and can close.", "With spin–orbit coupling a gap in r²SCAN+rVV10 is usually too narrow, unless the bands are inverted, so it needn't be nearer the real one than the gap without."], "caution": "Some of these results are doubtful; see the notes after them.", "values": {"powder_d_pm_per_V": null, "largest_d_with_pump_and_harmonic_polarised_alike_pm_per_V": null}, "structure": {"cell": {"a": 4.518, "c": 6.544}, "sites": [["Ag", "1a", 0, 0, 0], ["In", "1c", 0.5, 0.5, 0.5], ["Te", "2g", 0, 0.5, 0.2431]], "relaxed_in": "r²SCAN+rVV10", "starting_structure": "a calculated one from the Alexandria database"}, "ground_state": {"method": "r²SCAN+rVV10", "program": "dft", "energy_above_hull_meV_per_atom": 10, "magnetic_order": "none"}, "notes_on_the_results": {"notes": ["This run failed a check, so its figures are only in these notes, as calculated, and aren't given as values. In r²SCAN+rVV10 the gap is only 0.26 eV, under our limit of 0.3 eV, below which a response of third order may be far off. In r²SCAN+rVV10 the least direct gap is only 0.26 eV, under our limit of 0.7 eV, below which a response of third order depends strongly on the gap, and may not be converged.", "d = χ⁽²⁾/2 in pm/V, with x, y and z along a, b and c: d₃₁ = −307, and symmetry gives the rest.", "Kurtz and Perry's root mean square over orientations, as for a powder, is 259 pm/V. With the pump and its harmonic polarised alike, d reaches 354 pm/V, along [201].", "The electrons' refractive index at low frequency is 3.237 for light polarised across c and 3.233 along it. Miller's ratio, the powder's d over the cube of the mean susceptibility of 9.47, is 0.306 pm/V. The run bounds its own numerical error at 0.71 pm/V in an entry of d.", "The remaining notes are on the crystal's structure and ground state.", "The crystal lies 10 meV per atom above another structure of this formula, a measured one (COD 1509412) in space group I-42d."]}, "run_times": {"this_property": ["r²SCAN DFPT Raman tensors and χ⁽²⁾ with their ground state (4 atoms, 100 k-points, 1,521-point k-mesh for the density and further k-points of its own for the field's response): 5.2 min on 16 vCPUs (AMD EPYC)."]}}